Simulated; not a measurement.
{"stack_from_the_bottom_up": "Ir(111) | 7 atomic planes of N-terminated rock-salt TaN(111) | Ir(111)", "subject": "The electrical resistance and the adhesion of a thin crystalline layer between two conductors, as at the floor of a via in a chip's wiring.", "series": ["Conductors on both sides of 7 atomic planes of N-terminated rock-salt TaN(111) (what changes is the conductor, and with it the match of the lattices)", "Liners between two crystals of Ir(111) (what changes is the liner, which is one sheet, a film of about 1 nm, or a few such films)"], "method": {"structure": "Plane-wave PAW r²SCAN in our DFT code, at 0 K, with a smooth cutoff centred on 570 eV and no spin–orbit coupling. The slab has 61 atoms and 25 Å², with vacuum beyond it and a dipole correction. Its crystals share one plane lattice, at which each bulk was relaxed along the normal. Each lead's outer planes keep that bulk's spacing, and the upper ones move as one block. The rest was relaxed with 28 k-points in the plane and 0.2 eV of Gaussian smearing, without spin.", "search": "The search had two stages. In the first, the learned potentials PET-MAD-XS and PET-MAD tried 1,620 relaxations and short anneals. Those varied each crystal's translation and twin, and the number of each lead's atoms at its face (by whole formula units), which come from or go to its bulk. They kept only unmixed forms whose crystals stayed near their sites beneath their outermost atoms, of which r²SCAN relaxed 6. But this face of TaN can rebuild, so in the second stage it relaxed 12 starts that were made by a fixed rule. Under a perfect face of the conductor, one Ta atom of the outer plane, or about a third, two thirds or all of them, were lifted 1.9 Å, through the N plane. In another start that N plane was slipped sideways. Each was done at both of the film's faces. One more Ta was lifted in the first stage's lowest form, and in the second's for as long as that gained. A face that then had several out was tried with one fewer and with none. A slip that ended low was tried with the first stage's other counts of atoms too. On the relaxations' k-points the second stage's lowest ended 2.73 J/m² (116% of the least work that is given) under the first's, and the lowest on finer k-points is given. Each of those starts had one translation and twin, so a lower form may well exist, and no barrier to rebuilding was calculated. The quoted tests of the search, the relaxed depth and the occupations don't cover a rebuilt form such as this one. The faces' cuts, their orientation and the repeat were chosen, and no deeper mixing or reaction was tried.", "resistance": "Landauer transmission at zero bias between two semi-infinite perfect crystals, from plane-wave PAW DFT in our DFT code, in r²SCAN, PBEsol, LAK (the meta-GGA of Lebeda, Aschebrock and Kümmel) and PBEsol+SOC (with spin–orbit coupling), all on one structure. The junction's potential comes from a slab of 101 atoms, with about 15 Å or more of each crystal, k-points that span 38 Å or more, a Gaussian smearing of 0.1 eV and no search for lower electronic states. Each crystal's potential comes from a bulk run of its own. The plane waves fade out smoothly around 570 eV in r²SCAN, 480 eV in PBEsol, 570 eV in LAK and 480 eV in PBEsol+SOC. The conductance per area, G, is averaged over the electrons' energies at 300 K, with the atoms at rest, and is summed over 1,337 inequivalent k-points in r²SCAN, which the program refined. With G₁ and G₂ the perfect crystals' ballistic conductances, the specific resistance is 1/G − (1/G₁ + 1/G₂)/2, a formula that takes the arriving electrons' directions to be randomised. 1 fΩ m² is 10⁻¹⁵ Ω m².", "adhesion": "The work of adhesion parts two materials. A bare lead is left with a perfect, pure face, for which any atoms come from or go to its bulk, and a film stays on its other side. The film's lower face was relaxed bare both from its form in the stack and with its outer three planes put back on their sites. The first ended 0.98 J/m² (41% of that work) higher, and the second is used. The film's upper face was relaxed bare both from its form in the stack and with its outer three planes put back on their sites. The first ended 0.98 J/m² (42% of that work) higher, and the second is used. Each half keeps the stack's plane lattice, and was shaken and relaxed by r²SCAN, with no search for reconstructions. The energies are single points with 66 k-points and 0.15 eV of smearing, extrapolated to none, each with a search for lower electronic states, which tries other magnetic orders in r²SCAN only. PBEsol and RPBE use r²SCAN's structures, scaled evenly to their own mean volume of the two leads."}, "checks_and_errors": {"resistance": "This method missed its lab check. On sharp joins of 27 pairs of elemental metals, the main method differed from the resistances measured in cold, mostly sputtered multilayers by a factor of 1.8 on average, with 16 too high, and several off by over threefold. A magnet counted by a quarter of the sum of its two spins' resistances. Without the 4 pairs that mix most in those samples the mean factor was 1.6. Where two pairs' measurements differ by over 75%, it ordered them rightly 83% of the time. Through a layer of h-BN it was many orders of magnitude under the one measurement, whose transferred sheet may not have been in clean contact. We found no usable measurement for a conducting liner, a residue or a compound's join. As a second code, SIESTA with TBtrans repeated 88 of our smaller junctions in PBEsol, on the same structures and by the same formula. Of those, 53 had a liner or residue, and 81 were drawn at random. It gave no result on 2 more. It hadn't finished 2 more. Our DFT code's whole resistance differed from SIESTA's by a median 1.9%, and by at most 17%.", "adhesion": "Works of adhesion missed our lab check, on 12 similar pairs, nearly all with Cu. Clean cells at 0 K differed from the measurements, most of which were made hot, by 99% of their size on average (10 too high).", "our_tests_of_these_stacks": "In 12 stacks, longer leads with refined k-points moved the resistance by under 4%, but by 9% through graphene. In eight, denser k-points moved the work by under 1%. Relaxing 4 Å more of each lead moved the work by up to 3%, and the resistance by up to 4% in six joins and by 5, 9 and 21% through three crystalline films. In 11 such stacks drawn at random, a search of twice the effort from another seed found a form over 0.01 J/m² lower once, by 0.08 J/m². The match matters more: Mo(001) | TiN(001) | Mo(001) had about three times the resistance and twice the adhesion with Mo[100] along TiN[110], atom for atom, as with their cube axes aligned, at 8:9 cells.", "limits": "The film has no vacancies or grain boundaries, and its atoms are at rest, so it lacks a real film's own resistivity, and its resistance needn't rise with its thickness. A real liner is often amorphous, off its formula or oxidised. A small repeat has no widely spaced misfit dislocations, and fixes the crystals' orientation and strain. Against most of our conductors the main method rebuilds this face of TaN, which can raise the resistance severalfold or more, while PBEsol often prefers it whole. A real interface needn't reach its lowest form, so the values are only a rough guide to one."}, "layers_in_r²SCAN": {"lower Ir": {"crystal": "fcc", "surface_cells": 4, "principal_strains_in_the_plane_percent": [-0.3, -0.3], "strain_along_the_normal_percent": 0.2}, "TaN": {"crystal": "rock salt", "surface_cells": 3, "principal_strains_in_the_plane_percent": [0.7, 0.7], "height_from_its_lowest_atom_to_its_highest_A": 8.89, "mean_and_largest_distance_of_an_atom_from_its_crystal's_site_A": [0.58, 1.94], "least_angle_between_its_closest_rows_of_metal_atoms_and_those_of_the_crystal_below_deg": 30}, "upper Ir": {"crystal": "fcc", "surface_cells": 4, "principal_strains_in_the_plane_percent": [-0.3, -0.3], "strain_along_the_normal_percent": 0.2, "least_angle_between_its_closest_rows_of_metal_atoms_and_those_of_the_crystal_below_deg": 30, "orientation": "the lower lead's"}, "atoms_added_to_the_lower_and_the_upper_lead's_perfect_face": [0, 0]}, "resistance": {"by_method": {"r²SCAN": {"specific_resistance_fOhm_m2": 40.7, "conductance_per_fOhm_m2": 0.02425, "perfect_crystal's_ballistic_conductance_per_fOhm_m2": 1.9, "percent_of_channels_reflected": 98.7, "program's_estimate_of_the_k_sum's_error_in_the_conductance_percent": 1.0}, "PBEsol": {"specific_resistance_fOhm_m2": 28.7, "conductance_per_fOhm_m2": 0.03427, "perfect_crystal's_ballistic_conductance_per_fOhm_m2": 1.93, "percent_of_channels_reflected": 98.2, "program's_estimate_of_the_k_sum's_error_in_the_conductance_percent": 1.0}, "LAK": {"specific_resistance_fOhm_m2": 51.0, "conductance_per_fOhm_m2": 0.0194, "perfect_crystal's_ballistic_conductance_per_fOhm_m2": 1.87, "percent_of_channels_reflected": 99.0, "program's_estimate_of_the_k_sum's_error_in_the_conductance_percent": 1.0}, "PBEsol+SOC": {"specific_resistance_fOhm_m2": 28.5, "conductance_per_fOhm_m2": 0.03446, "perfect_crystal's_ballistic_conductance_per_fOhm_m2": 1.82, "percent_of_channels_reflected": 98.1, "program's_estimate_of_the_k_sum's_error_in_the_conductance_percent": 0.8}}, "range_across_methods_as_percent_of_their_mean": 60.6, "what_it_adds_to_a_via_of_10_by_10_nm_in_r²SCAN_ohm": 407}, "adhesion": {"lower Ir | TaN": {"work_of_adhesion_J_m2": {"r²SCAN": 2.36, "PBEsol": 1.73, "RPBE": 1.74}, "work_functions_of_the_parted_faces_in_r²SCAN_eV": {"lower half": 5.57, "upper half": 5.56}}, "TaN | upper Ir": {"work_of_adhesion_J_m2": {"r²SCAN": 2.36, "PBEsol": 1.73, "RPBE": 1.74}, "work_functions_of_the_parted_faces_in_r²SCAN_eV": {"lower half": 5.56, "upper half": 5.57}}}, "other_low_forms": [{"r²SCAN_energy_over_the_given_form_J_m2": 2.849, "PBEsol_single_point_energy_over_the_given_form_J_m2": 1.491, "RPBE_single_point_energy_over_the_given_form_J_m2": 2.841, "atoms_added_to_the_lower_and_the_upper_lead's_perfect_face": [-1, -1], "r²SCAN_specific_resistance_fOhm_m2": 3.6, "notes": ["It's the lowest relaxed form whose crystals are whole, and rebuilt ones that aren't listed may lie under it."]}], "with_copper_for_comparison": {"Cu(111) | 7 atomic planes of N-terminated rock-salt TaN(111) | Cu(111)": {"specific_resistance_fOhm_m2": {"r²SCAN": 22.6, "PBEsol": 15.2, "LAK": 30.4}, "least_work_of_adhesion_J_m2": {"r²SCAN": 1.38, "PBEsol": 1.23, "RPBE": 0.7}, "notes": ["Its TaN's face is rebuilt, and its lowest whole form has 5.77 fΩ m² in r²SCAN.", "In r²SCAN a form that is only 0.026 J/m² higher has 0.23 times this resistance, so the value hangs on which of them forms.", "In r²SCAN its transmission changes by a factor of 1.6 within 0.1 eV of the Fermi level, so its resistance may be sensitive to the smearing and the functional."]}}, "bonds_and_charges_in_r²SCAN": {"lower Ir | TaN": {"their_ranges_of_heights_A": [0.15, 0.92], "pairs_of_the_two_materials": {"Ir-N": {"shortest_A": 3.22}, "Ir-Ta": {"shortest_A": 2.7, "within_3.43_A": {"per_nm2": 23.6, "mean_A": 2.72}}}, "atoms_at_the_interface": {"lower Ir": {"Ir": {"atoms": 4, "mean_bader_charge_e": -0.37}}, "TaN": {"N": {"atoms": 3, "mean_bader_charge_e": -1.58}, "Ta": {"atoms": 2, "mean_bader_charge_e": 2.24}}}}, "TaN | upper Ir": {"their_ranges_of_heights_A": [0.89, 0.14], "pairs_of_the_two_materials": {"N-Ir": {"shortest_A": 3.23}, "Ta-Ir": {"shortest_A": 2.71, "within_3.43_A": {"per_nm2": 23.6, "mean_A": 2.72}}}, "atoms_at_the_interface": {"TaN": {"Ta": {"atoms": 2, "mean_bader_charge_e": 2.24}, "N": {"atoms": 3, "mean_bader_charge_e": -1.58}}, "upper Ir": {"Ir": {"atoms": 4, "mean_bader_charge_e": -0.37}}}}, "the leads' deeper relaxed planes": {"lower Ir": {"Ir": {"atoms": 8, "mean_bader_charge_e": 0.01}}, "upper Ir": {"Ir": {"atoms": 8, "mean_bader_charge_e": 0.01}}}, "net_bader_charge_e_per_nm2": {"lower Ir": -5.6, "TaN": 11.3, "upper Ir": -5.6}}, "notes": ["In r²SCAN its transmission changes by a factor of 8.4 within 0.1 eV of the Fermi level, so its resistance may be sensitive to the smearing and the functional.", "At the TaN's face with the lower Ir, 2 of the outer plane's 3 Ta atoms in a repeat lie 1.9 Å out from their sites, beyond the outer N plane's mean height. So that face is N-terminated only as it was cut. Beneath that N plane, one level of the TaN is crossed by only 3 Ta–N bonds under 2.6 Å, for the crystal's 9.", "At the TaN's face with the upper Ir, 2 of the outer plane's 3 Ta atoms in a repeat lie 1.9 Å out from their sites, beyond the outer N plane's mean height. So that face is N-terminated only as it was cut. Beneath that N plane, one level of the TaN is crossed by only 3 Ta–N bonds under 2.6 Å, for the crystal's 9.", "The TaN is partly rebuilt, with its atoms 0.6 Å from its crystal's sites on average, and up to 1.9 Å.", "Its work is counted to the lower of two forms of the bare TaN, rebuilt or as cut, and so needn't be that of a quick cleavage. No cut within the TaN was tried, though one through its thinned Ta plane may well be weaker.", "The TaN's first layer, whose spacing and charges are given, takes in any Ta that lies as far out as some of its N."], "structure": {"about": "The relaxed slab. Its first 8 atoms and its next 8 are perfect crystal, which the lower and the upper lead continue.", "cell_A": [[5.4199, 0.0, 0.0], [-2.71, 4.6938, 0.0], [0.0, 0.0, 43.0]], "atoms_A": [["Ir", 1.355, 3.912, 7.555], ["Ir", 2.71, 1.565, 7.555], ["Ir", -1.355, 3.912, 7.555], ["Ir", 0.0, 1.565, 7.555], ["Ir", 2.71, 0.0, 5.331], ["Ir", 1.355, 2.347, 5.331], ["Ir", 0.0, 0.0, 5.331], ["Ir", -1.355, 2.347, 5.331], ["Ir", 0.98, 3.274, 34.316], ["Ir", 2.335, 0.927, 34.316], ["Ir", -1.73, 3.274, 34.316], ["Ir", -0.375, 0.927, 34.316], ["Ir", 2.335, 2.491, 36.54], ["Ir", 3.69, 0.144, 36.54], ["Ir", -0.375, 2.491, 36.54], ["Ir", 0.98, 0.144, 36.54], ["N", 0.409, 3.895, 17.356], ["N", 0.451, 0.746, 17.356], ["N", 3.149, 2.339, 17.411], ["Ta", 1.353, 2.336, 16.487], ["Ta", -1.344, 3.945, 18.248], ["Ta", 4.046, 0.78, 16.51], ["N", 2.346, 3.861, 19.896], ["N", 2.115, 0.548, 19.753], ["N", -0.551, 2.404, 19.896], ["Ta", 2.992, 2.064, 20.555], ["Ta", 0.37, 3.692, 21.109], ["Ta", 0.296, 0.606, 21.116], ["N", -1.244, 4.112, 22.163], ["N", 3.895, 0.795, 21.971], ["N", 1.441, 2.212, 21.97], ["Ta", -0.38, 2.486, 25.381], ["Ta", 2.339, 4.046, 25.359], ["Ta", 2.333, 0.915, 23.612], ["N", 0.52, 4.071, 24.508], ["N", 0.551, 0.927, 24.508], ["N", 3.225, 2.461, 24.486], ["Ir", -0.017, 1.566, 14.274], ["Ir", -1.357, 3.909, 14.137], ["Ir", 2.71, 1.55, 14.285], ["Ir", 1.364, 3.913, 14.273], ["Ir", -1.356, 2.351, 11.983], ["Ir", 0.006, -0.002, 11.983], ["Ir", 1.355, 2.346, 11.961], ["Ir", 2.707, -0.005, 11.985], ["Ir", 2.71, 3.129, 9.751], ["Ir", 4.063, 0.781, 9.776], ["Ir", -0.002, 3.128, 9.751], ["Ir", 1.354, 0.78, 9.752], ["Ir", -0.386, 0.921, 27.598], ["Ir", -1.731, 3.288, 27.59], ["Ir", 2.335, 0.928, 27.735], ["Ir", 0.993, 3.269, 27.597], ["Ir", 0.982, 0.149, 29.888], ["Ir", -0.376, 2.491, 29.91], ["Ir", 3.684, 0.145, 29.888], ["Ir", 2.335, 2.487, 29.888], ["Ir", -0.374, 4.059, 32.119], ["Ir", 0.982, 1.71, 32.12], ["Ir", 2.337, 4.057, 32.095], ["Ir", 3.69, 1.709, 32.12]]}, "run_times": ["r²SCAN relaxation of a bulk crystal, in our DFT code, 2 runs (1 to 2 atoms): 6 to 7 s each on 8 vCPUs (AMD EPYC).", "r²SCAN relaxation of the bulk crystals on their common plane lattice, in our DFT code (2 atoms): 29 s on 8 vCPUs (AMD EPYC).", "search for the stack's forms with the learned potentials PET-MAD-XS and PET-MAD, 8 runs (59 to 61 atoms): 236 to 698 s each on 16 vCPUs (AMD EPYC, Intel Xeon).", "r²SCAN relaxation of the stack, in our DFT code, 6 runs (59 to 61 atoms): 20 to 34 s each on one H200.", "r²SCAN single point of a strained bulk crystal, in our DFT code (1 atoms): 21 s on 16 vCPUs (AMD EPYC).", "r²SCAN relaxation of the stack, in our DFT code, 12 runs (59 to 61 atoms): 40 to 69 s each on one H100.", "r²SCAN relaxation of the stack, in our DFT code, which ended unfinished (61 atoms): 149 s on one H100.", "r²SCAN single point, in our DFT code, 6 runs (20 to 61 atoms): 275 to 2,221 s each on 16 vCPUs (AMD EPYC, Intel Xeon).", "r²SCAN relaxation of one of the parted halves, in our DFT code, 4 runs (41 atoms): 15 to 26 s each on one H100.", "r²SCAN relaxation of one of the parted halves, in our DFT code, 2 runs (20 atoms): 63 to 84 s each on 16 vCPUs (AMD EPYC, Intel Xeon 6975P-C).", "PBEsol relaxation of a bulk crystal, in our DFT code (1 atoms): 5 s on 8 vCPUs (AMD EPYC).", "PBEsol single point, in our DFT code, 6 runs (20 to 61 atoms): 119 to 1,042 s each on 16 vCPUs (AMD EPYC, Intel Xeon, Intel Xeon 6975P-C).", "RPBE relaxation of a bulk crystal, in our DFT code (1 atoms): 5 s on 8 vCPUs (AMD EPYC).", "RPBE single point, in our DFT code, 6 runs (20 to 61 atoms): 146 to 1,804 s each on 16 vCPUs (AMD EPYC, Intel Xeon).", "r²SCAN transmission in our DFT code, 3 runs (99 to 101 atoms): 55 to 164 s each on one H100.", "PBEsol transmission in our DFT code, 2 runs (101 atoms): 45 to 119 s each on one H100.", "LAK transmission in our DFT code, 2 runs (101 atoms): 59 to 162 s each on one H100.", "PBEsol+SOC transmission in our DFT code, 2 runs (101 atoms): 199 to 556 s each on one H100.", "PBEsol single point of a strained bulk crystal, in our DFT code (1 atoms): 16 s on 16 vCPUs (AMD EPYC).", "RPBE single point of a strained bulk crystal, in our DFT code (1 atoms): 31 s on 16 vCPUs (Intel Xeon)."]}